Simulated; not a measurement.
{"formula": "LiAg(NO3)2", "space_group": "C2/c", "property": "band gap", "method": {"name": "HSE06, without phonons or spin–orbit coupling, but for the values that name the coupling", "program": "dft", "known_error": "In our tests on 80 compounds of Cu or Ag, HSE06 missed the measured gap by 0.35 eV on average, and was usually too narrow."}, "notes": ["Coordinates of k are in the reciprocal axes of the conventional cell."], "structure": {"cell": {"a": 8.199, "b": 9.785, "c": 5.987, "beta": 104.67}, "sites": [["Li", "4e", 0, 0.096, 0.25], ["Ag", "4e", 0, 0.6399, 0.25], ["N", "8f", 0.2505, 0.1365, 0.7414], ["O", "8f", 0.1193, 0.0827, 0.6172], ["O", "8f", 0.1396, 0.4367, 0.1327], ["O", "8f", 0.2309, 0.2359, 0.2567]], "relaxed_in": "r²SCAN", "starting_structure": "a calculated one from the Alexandria database"}, "values": {"band_gap_eV": 3.56, "gap_type": "direct", "valence_top_at": "zone-boundary point k = (0, 1, 0)", "conduction_bottom_at": "zone-boundary point k = (0, 1, 0)", "least_direct_gap_eV": 3.56, "band_gap_with_spin_orbit_eV": 3.53}, "ground_state": {"method": "r²SCAN", "program": "dft", "energy_above_hull_meV_per_atom": 35, "band_gap_eV": 2.19, "magnetic_order": "none"}, "notes_on_the_results": {"notes": ["The gap with spin–orbit coupling is HSE06's, less the 0.03 eV that the coupling takes from the gap in r²SCAN on this structure."]}, "run_times": {"this_property": ["HSE06 single point with band energies (20 atoms, 48 k-points, bands at 4 k-points): 32 s on 16 vCPUs (Intel Xeon).", "r²SCAN+SOC single point with band energies (20 atoms, 40 k-points, with a search for the band edges over many further k-points): 25 s on 16 vCPUs (Intel Xeon).", "Together these used 15 vCPU-minutes.", "Of these, the runs added for a study of the band edges with spin–orbit coupling (methods run: r²SCAN+SOC) used 6.7 vCPU-minutes.", "A calculation may also rest on runs that weren't added for it."]}}